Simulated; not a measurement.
{"material": "amorphous Si₅₂La₂₅Mg₂₃ oxide", "nominal_atomic_percent": {"La": 9.45, "Mg": 8.7, "O": 62.19, "Si": 19.66}, "how_its_cells_were_made": "The learned potential PET-MAD-S 1.6 cooled 6 melts of about 102 atoms (starting temperature 3800 to 4400 K) at 83 to 97 K/ps, with its pressure corrected to DFT's, to 45% of their starting temperature, and then to 300 K in a few ps. VASP, in r²SCAN+rVV10 without spin, then relaxed each glass's atoms and volume at 0 K. Springs kept the hot anions from pairing. So fast a quench leaves more disorder than a real glass has, and the composition may really crystallise or unmix.", "cell": "Number 5 of 6. One cell's values scatter about the glass's.", "atoms_in_the_cell": {"La": 10, "Mg": 8, "O": 63, "Si": 20}, "structure": {"method": "A learned potential's quench, last relaxed in r²SCAN+rVV10 by our DFT code.", "cubic_cell_side_angstrom": 11.157, "positions_angstrom": {"La": [[5.23, 7.3, 5.54], [0.29, 0.49, 9.04], [7.05, 2.13, 8.2], [5.9, 8.72, 10.27], [5.63, 5.92, 2.0], [9.12, 9.44, 7.12], [11.07, 4.85, 9.11], [11.09, 8.99, 4.04], [5.45, 2.08, 3.8], [1.27, 0.95, 1.38]], "Mg": [[4.95, 5.55, 9.43], [8.83, 0.98, 2.72], [8.73, 3.79, 3.21], [6.4, 0.85, 0.75], [8.4, 4.98, 6.26], [9.61, 9.04, 10.49], [0.36, 6.27, 1.11], [3.22, 8.92, 2.96]], "O": [[1.5, 5.04, 7.51], [1.65, 2.88, 3.43], [10.77, 2.0, 11.02], [4.31, 2.4, 10.08], [6.27, 6.81, 8.62], [0.2, 10.49, 0.02], [6.9, 11.1, 7.51], [2.91, 2.98, 1.11], [11.02, 2.83, 5.48], [9.09, 7.63, 2.61], [6.45, 5.24, 6.05], [4.93, 9.04, 3.81], [5.27, 0.0, 10.45], [2.81, 0.62, 5.94], [10.39, 9.76, 8.85], [9.69, 10.3, 2.57], [8.73, 3.07, 6.79], [0.21, 8.62, 6.39], [6.14, 11.03, 4.94], [1.83, 5.46, 4.89], [3.96, 5.15, 6.42], [10.06, 0.64, 6.77], [3.76, 0.64, 8.33], [4.68, 4.75, 0.06], [5.6, 4.1, 8.3], [8.81, 1.11, 9.44], [11.0, 2.71, 8.11], [0.82, 7.14, 3.02], [1.51, 5.96, 10.61], [2.16, 9.82, 7.68], [6.86, 6.83, 3.86], [10.93, 8.07, 0.53], [4.11, 4.09, 3.2], [3.74, 7.07, 9.41], [1.9, 5.13, 2.24], [7.72, 5.92, 10.51], [2.23, 8.56, 10.87], [8.31, 1.28, 0.87], [7.64, 2.25, 3.62], [5.46, 2.76, 6.14], [8.31, 8.16, 9.23], [8.5, 3.43, 10.48], [8.86, 5.79, 8.06], [0.77, 0.63, 4.18], [3.23, 0.63, 3.26], [5.52, 2.51, 1.25], [10.13, 5.19, 0.28], [2.53, 0.53, 10.62], [4.57, 9.88, 6.75], [5.85, 0.05, 2.38], [10.32, 2.32, 2.95], [1.62, 9.65, 1.96], [7.47, 9.45, 3.3], [2.21, 9.64, 4.55], [5.32, 7.76, 0.88], [7.86, 4.71, 1.68], [3.48, 6.96, 3.41], [8.98, 5.38, 4.35], [9.14, 7.88, 5.15], [2.6, 7.34, 6.52], [1.17, 7.58, 8.67], [8.08, 9.27, 0.62], [6.81, 8.82, 6.28]], "Si": [[2.7, 3.75, 2.55], [1.49, 8.35, 7.28], [5.35, 4.25, 6.71], [4.41, 3.2, 0.34], [8.57, 9.16, 2.14], [8.56, 4.83, 0.24], [7.83, 6.62, 9.0], [8.49, 6.92, 4.02], [2.05, 6.23, 3.48], [2.24, 7.23, 9.91], [6.13, 10.26, 6.39], [3.95, 0.81, 9.94], [10.16, 2.26, 6.79], [6.05, 10.12, 3.52], [3.31, 10.81, 7.14], [0.3, 2.22, 4.08], [0.96, 9.16, 0.55], [2.4, 5.67, 6.4], [2.34, 0.08, 4.46], [9.16, 1.91, 10.8]]}}, "density": {"method": "The volume that VASP's r²SCAN+rVV10 gave after the learned potential's quench.", "known_error": "It was 4% from the measured density (root mean square) in 45 oxide glasses and dense films.", "g_per_cm3": 3.77}, "thermal_conductivity": {"method": "Calculated by the harmonic theory of Allen and Feldman, in r²SCAN+rVV10 without spin, by our plane-wave PAW DFT code. That relaxed the cell's atoms again at its volume, to 0.003 eV/Å, and found its force constants by perturbation theory, at 500 eV and Γ. They were interpolated to 4×4×4 wavevectors, with the long-ranged forces of the Born charges. A mode's diffusivity sums its couplings to the others by the heat flux, and we gave that sum's delta function a Gaussian's standard deviation of 1.3 meV, which is four spacings of the lower half of the modes. The modes have Bose–Einstein statistics, and the structure is frozen at every temperature. Anharmonicity, the long free paths of sound waves, any electrons' heat and a film's interfaces are left out.", "known_error": "It usually reads low, and it failed its check on films. For about 55 bulk oxide glasses at room temperature, it gave a median 0.8 of the measured value, and 0.65 to 1.1 for eight in ten. About a quarter of those were measured as diffusivities, which we multiplied by our own heat capacities. For 19 oxide and nitride films the median was 0.8 too, but that range was 0.5 to 1.6, and it predicted the changes between one laboratory's films no better than assuming none. In–Zn and In–Ga–Zn oxides read 0.45 to 0.75, and no oxide of Hf or Zr could be checked. Other temperatures are nearly unchecked, and the cold values can be much lower still, as Si₃N₄'s was at 100 K.", "at_300_k_w_per_m_k": 0.71, "along_x_y_and_z_at_300_k_w_per_m_k": [0.658, 0.698, 0.775], "by_temperature_w_per_m_k": {"100 K": 0.374, "150 K": 0.508, "200 K": 0.599, "250 K": 0.663, "300 K": 0.71, "400 K": 0.773, "500 K": 0.811, "600 K": 0.835}}, "dielectric_response": {"method": "Perturbation theory in r²SCAN+rVV10 by our DFT code, on a shifted 2×2×2 mesh, with the ions' part from the harmonic modes at Γ. One soft mode can dominate that part in a cell.", "known_error": "These weren't themselves checked against measurements. In 356 oxide cells both constants were a median 2% above those of a method in VASP, whose static constant erred by about 25% against measured oxides. That one was 1.6 to 1.8 times too high for five of nine films with much La or Zr, and only 0.4 to 0.6 of the four highest measured constants, those of Nb₂O₅, SrTa₂O₆, LaLuO₃ and a bismuth borate.", "electronic_dielectric_constant": 2.9, "static_dielectric_constant": 10.8, "mean_born_charges_e": {"La": 3.9, "Mg": 2.05, "O": -1.88, "Si": 3.14}}, "run_times": ["r²SCAN+rVV10 relaxation, perturbation theory with a field and Allen–Feldman sums in our DFT code (101 atoms): 467 s on 16 vCPUs (AMD EPYC)."]}